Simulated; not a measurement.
{"formula": "SnO2", "crystal": "SnO2", "space_group": "P4_2/mnm", "property": "how much a point defect lowers the lattice thermal conductivity", "of": {"defect": "Nb on Sn's site", "site": "2a (0, 0, 0)", "charge": 1, "unpaired_electrons": 0, "guest's_distance_from_that_site_in_r²SCAN_Å": 0.0, "masses_amu": {"Nb": 92.9, "Sn": 118.7}, "1e20_per_cm3_as_percent_of_the_atoms": 0.12}, "series": ["Defects on Sn's site in SnO2, at a charge of +1, as scatterers of heat", "Nb on Sn's site in SnO2, at each charge, as a scatterer of heat", "Nb on Sn's site in different crystals, at a charge of +1, as a scatterer of heat"], "method": {"programs": "VASP 6.6.1 for the forces, phono3py 4.13 for three-phonon scattering and the Boltzmann equation, FourPhonon 1.3 for four-phonon scattering, and our own scripts for the sum over the three lowest branches, isotope scattering (by Tamura's formula), relaxations, force constants and T-matrix", "steps": ["The defect's spin and starting structure were taken from a separate search of ours in VASP, among several structures. By that search's energies in r²SCAN, set against HSE06's band edges, this is its stable charge for Fermi levels from 0 to 2.75 eV above the valence-band top, in a gap of 2.85 eV.", "It was relaxed in r²SCAN in supercells of 72 and 192 sites, and from r²SCAN's structure in HSE06 and in PBEsol in 72, each at that method's own lattice constants, in a uniform background charge. Its distances and stretching constants are given for the large supercell in r²SCAN, and for the small one in the other two.", "In each of those, force constants were calculated for the guest and its first neighbours, and for any far-moved or spin-bearing atoms and their neighbours, by moves of ±0.02 Å, with symmetry used for equivalent atoms. In r²SCAN's small supercell that was done for the nearest 9 atoms, out to about the second neighbours, and every method takes the outer ones' part from there. HSE06 and PBEsol take the change from the small supercell to the large one from r²SCAN. Further out, to about 9 Å, the change in the force constants comes from the defect's strain and the pure crystal's third-order constants.", "Each phonon's rate of scattering is the T-matrix's, which holds to all orders for one defect in an endless crystal (after Mingo and others, 2010). It's averaged over the defect's orientations, multiplied by the concentration, and added to the phonon's other rates. A rate that is given for a frequency is a weighted mean over the phonons within about 12% of it, each scaled to it as the fourth power (or within about 20% and as the square, for the pure crystal's). So near a sharp resonance it can be far from the rate at that very frequency. Mass and bonds interfere, so their separate parts don't add up to the whole. A resonance here is a frequency at which one scattering channel's phase shift rises through an odd multiple of π/2, where that channel scatters as strongly as it can. It may be sharp or very broad, and is counted only if the shift goes on by at least 0.1π before it falls back. The shifts are found with the crystal's spectrum smoothed over about 0.2% of its highest frequency, so a resonance that needs a sharper feature of that spectrum, such as a flat band's edge, isn't counted. In 200 tests on coarser grids of frequencies and wavevectors, 96% gave the same result within 3%. In the others the lowest resonance moved by up to 60%, or was found on only one grid.", "The pure crystal was relaxed in each method, at 0 K and with no thermal expansion. HSE06's was relaxed in r²SCAN with the hybrid's change in the forces and stress added, as found in a supercell of 72 atoms.", "Its harmonic force constants come from moving each atom by ±0.02 Å, in r²SCAN in a supercell of 192 atoms. HSE06's and PBEsol's are those, plus the method's own difference from r²SCAN in 72 atoms. Each supercell has one k-point, away from Γ, and a cutoff of 420 eV. The dipoles' long-range part has VASP's Born charges in PBEsol, and the electronic permittivity in r²SCAN from our DFT code. It's multiplied by 1.06 in HSE06 and 0.89 in PBEsol, as fitted to their distant force constants.", "Its third- and fourth-order constants were fitted to the forces in small, randomly shaken supercells, in r²SCAN and in PBEsol. HSE06 has no fit of its own. It takes r²SCAN's, with the third order multiplied by 1.00, the ratio of the two methods' cubic forces in one shaken supercell.", "The conductivity is the lattice's alone, with three-phonon, four-phonon and natural isotope scattering, and is a mean over directions unless one is named. Relaxation times were summed over a mesh of 7,225 wavevectors, except in the three lowest branches, which our own script summed over 6,000 distinct ones that crowd towards Γ. There the three- and four-phonon rates are interpolated, with the three-phonon ones near Γ calculated on meshes two and four times as fine. For longer waves than were calculated, both are taken to fall as the square of the frequency. What the full solution of the Boltzmann equation adds to the relaxation times' result was taken from a mesh of 1,053 wavevectors, and the tunnelling between branches was added."], "known_error": "This method missed our pass mark against measurements at 300 K. For 11 impurities that give few free carriers, r²SCAN's added thermal resistivity is typically off by a factor of 1.6, either way, where the mark was 1.5. The worst three are off by 2.5 to 3, and the conductivity itself typically by 22%. Of 21 pairs of their samples that differ clearly, 15 are in the right order. A twelfth impurity gave no result. No oxide is in that check. It's much worse for dopants that give free carriers. For five in Si, 3C-SiC and GaN, the measured added resistivity is typically four times r²SCAN's, and can be far more, probably because the carriers' own scattering is left out. So these values aren't those of a crystal with that many free carriers. The change in the force constants is cut off beyond the nearest atoms, in every method alike. Against r²SCAN's own forces for a frozen sound wave, on ten dopants, that put the bonds' part of the scattering off by about 10% in the middle of the acoustic band, and by a typical factor of 1.5 (2.7 at worst) at the lowest frequencies tested, either way. Against published calculations of 12 defects, r²SCAN's added resistivity is within 40% for nine. For three shallow dopants it's about two to four times smaller than theirs, which we haven't explained."}, "results": {"r²SCAN": {"mean_conductivity_at_300_K_without_free_carriers_W_per_m_K": {"pure": 47.4, "1e17 per cm³": 47.4, "1e18 per cm³": 47.3, "1e19 per cm³": 46.5, "1e20 per cm³": 41.3, "1e21 per cm³": 25.7}, "defects_per_cm3_that_lower_it_by": {"a tenth": 7.1e+19, "half": "over 1e21"}, "with_1e20_defects_per_cm3": {"fall_at_300_K_percent": 13, "added_thermal_resistivity_at_300_K_m_K_per_kW": 3.1, "conductivity_at_300_K_with_part_of_the_scattering_W_per_m_K": {"the change of mass alone": 46.3, "the change of the bonds alone": 40.5}, "other_conductivities_W_per_m_K": {"across c, at 300 K": {"pure": 41.5, "with_defects": 36.5}, "along c, at 300 K": {"pure": 59.2, "with_defects": 50.8}, "at 200 K": {"pure": 80.8, "with_defects": 65.5}, "at 400 K": {"pure": 33.2, "with_defects": 30.0}, "at 600 K": {"pure": 20.8, "with_defects": 19.4}, "with boundaries that limit free paths to 20 nm, at 300 K": {"pure": 12.1, "with_defects": 11.1}, "with boundaries that limit free paths to 100 nm, at 300 K": {"pure": 23.9, "with_defects": 20.7}, "with boundaries that limit free paths to 1000 nm, at 300 K": {"pure": 37.8, "with_defects": 32.3}}, "below_which_half_of_the_heat_is_carried_by_relaxation_times_at_300_K": {"frequency_THz": {"pure": 3.1}, "free_path_nm": {"pure": 80}}, "mean_scattering_rates_of_phonons_at_300_K_per_ns": {"1.5 THz": {"by_the_defects": 0.36, "by_their_mass_alone": 0.039, "by_their_bonds_alone": 0.41, "in_the_pure_crystal": 15}, "2 THz": {"by_the_defects": 1.9, "by_their_mass_alone": 0.14, "by_their_bonds_alone": 4.1, "in_the_pure_crystal": 26}, "3 THz": {"by_the_defects": 36, "by_their_mass_alone": 1.1, "by_their_bonds_alone": 35, "in_the_pure_crystal": 52}, "4 THz": {"by_the_defects": 30, "by_their_mass_alone": 6.9, "by_their_bonds_alone": 35, "in_the_pure_crystal": 90}, "6 THz": {"by_the_defects": 26, "by_their_mass_alone": 9.5, "by_their_bonds_alone": 21, "in_the_pure_crystal": 170}, "8 THz": {"by_the_defects": 72, "by_their_mass_alone": 5.9, "by_their_bonds_alone": 66, "in_the_pure_crystal": 230}}}, "lowest_resonance": {"frequency_THz": 2.6}, "the_guest's_neighbours": [{"to": "4 O", "distance_Å": 2.0, "stretching_constant_eV_per_Å2": 6.4}, {"to": "2 O", "distance_Å": 2.01, "stretching_constant_eV_per_Å2": 5.2}], "Sn's_neighbours_in_the_pure_crystal": [{"to": "6 O", "distance_Å": 2.07, "stretching_constant_eV_per_Å2": 7.8}], "principal_stiffnesses_against_moving_that_atom_alone_eV_per_Å2": {"Nb": [18.2, 24.1, 32.0], "Sn in the pure crystal": [20.3, 25.1, 33.6]}}, "HSE06": {"mean_conductivity_at_300_K_without_free_carriers_W_per_m_K": {"pure": 47.9, "1e17 per cm³": 47.9, "1e18 per cm³": 47.8, "1e19 per cm³": 47.0, "1e20 per cm³": 41.6, "1e21 per cm³": 25.7}, "defects_per_cm3_that_lower_it_by": {"a tenth": 6.8e+19, "half": "over 1e21"}, "with_1e20_defects_per_cm3": {"fall_at_300_K_percent": 13, "added_thermal_resistivity_at_300_K_m_K_per_kW": 3.2, "conductivity_at_300_K_with_part_of_the_scattering_W_per_m_K": {"the change of mass alone": 46.9, "the change of the bonds alone": 40.9}, "other_conductivities_W_per_m_K": {"across c, at 300 K": {"pure": 41.7, "with_defects": 36.5}, "along c, at 300 K": {"pure": 60.4, "with_defects": 51.6}, "at 200 K": {"pure": 82.1, "with_defects": 66.0}, "at 400 K": {"pure": 33.6, "with_defects": 30.3}, "at 600 K": {"pure": 21.0, "with_defects": 19.6}, "with boundaries that limit free paths to 20 nm, at 300 K": {"pure": 12.4, "with_defects": 11.2}, "with boundaries that limit free paths to 100 nm, at 300 K": {"pure": 24.1, "with_defects": 20.8}, "with boundaries that limit free paths to 1000 nm, at 300 K": {"pure": 38.1, "with_defects": 32.4}}, "below_which_half_of_the_heat_is_carried_by_relaxation_times_at_300_K": {"frequency_THz": {"pure": 3.1}, "free_path_nm": {"pure": 83}}, "mean_scattering_rates_of_phonons_at_300_K_per_ns": {"1.5 THz": {"by_the_defects": 0.34, "by_their_mass_alone": 0.038, "by_their_bonds_alone": 0.38, "in_the_pure_crystal": 14}, "2 THz": {"by_the_defects": 1.8, "by_their_mass_alone": 0.14, "by_their_bonds_alone": 3.5, "in_the_pure_crystal": 25}, "3 THz": {"by_the_defects": 40, "by_their_mass_alone": 1.1, "by_their_bonds_alone": 40, "in_the_pure_crystal": 51}, "4 THz": {"by_the_defects": 33, "by_their_mass_alone": 6.9, "by_their_bonds_alone": 37, "in_the_pure_crystal": 90}, "6 THz": {"by_the_defects": 27, "by_their_mass_alone": 9.6, "by_their_bonds_alone": 22, "in_the_pure_crystal": 170}, "8 THz": {"by_the_defects": 65, "by_their_mass_alone": 5.5, "by_their_bonds_alone": 60, "in_the_pure_crystal": 220}}}, "lowest_resonance": {"frequency_THz": 2.7}, "the_guest's_neighbours": [{"to": "4 O", "distance_Å": 1.98, "stretching_constant_eV_per_Å2": 6.0}, {"to": "2 O", "distance_Å": 2.0, "stretching_constant_eV_per_Å2": 4.4}], "Sn's_neighbours_in_the_pure_crystal": [{"to": "6 O", "distance_Å": 2.06, "stretching_constant_eV_per_Å2": 7.6}], "principal_stiffnesses_against_moving_that_atom_alone_eV_per_Å2": {"Nb": [18.9, 24.0, 32.6], "Sn in the pure crystal": [20.4, 24.5, 33.9]}}, "PBEsol": {"mean_conductivity_at_300_K_without_free_carriers_W_per_m_K": {"pure": 38.6, "1e17 per cm³": 38.6, "1e18 per cm³": 38.5, "1e19 per cm³": 37.9, "1e20 per cm³": 33.5, "1e21 per cm³": 20.6}, "defects_per_cm3_that_lower_it_by": {"a tenth": 7e+19, "half": "over 1e21"}, "with_1e20_defects_per_cm3": {"fall_at_300_K_percent": 13, "added_thermal_resistivity_at_300_K_m_K_per_kW": 3.9, "conductivity_at_300_K_with_part_of_the_scattering_W_per_m_K": {"the change of mass alone": 37.8, "the change of the bonds alone": 33.0}, "other_conductivities_W_per_m_K": {"across c, at 300 K": {"pure": 33.7, "with_defects": 29.7}, "along c, at 300 K": {"pure": 48.3, "with_defects": 41.2}, "at 200 K": {"pure": 65.4, "with_defects": 52.6}, "at 400 K": {"pure": 27.1, "with_defects": 24.4}, "at 600 K": {"pure": 16.9, "with_defects": 15.8}, "with boundaries that limit free paths to 20 nm, at 300 K": {"pure": 10.9, "with_defects": 9.86}, "with boundaries that limit free paths to 100 nm, at 300 K": {"pure": 20.7, "with_defects": 17.8}, "with boundaries that limit free paths to 1000 nm, at 300 K": {"pure": 31.4, "with_defects": 26.7}}, "below_which_half_of_the_heat_is_carried_by_relaxation_times_at_300_K": {"frequency_THz": {"pure": 3.0}, "free_path_nm": {"pure": 68}}, "mean_scattering_rates_of_phonons_at_300_K_per_ns": {"1.5 THz": {"by_the_defects": 0.45, "by_their_mass_alone": 0.047, "by_their_bonds_alone": 0.58, "in_the_pure_crystal": 19}, "2 THz": {"by_the_defects": 9.0, "by_their_mass_alone": 0.18, "by_their_bonds_alone": 27, "in_the_pure_crystal": 33}, "3 THz": {"by_the_defects": 31, "by_their_mass_alone": 1.9, "by_their_bonds_alone": 36, "in_the_pure_crystal": 65}, "4 THz": {"by_the_defects": 22, "by_their_mass_alone": 6.0, "by_their_bonds_alone": 27, "in_the_pure_crystal": 110}, "6 THz": {"by_the_defects": 33, "by_their_mass_alone": 5.2, "by_their_bonds_alone": 29, "in_the_pure_crystal": 170}, "8 THz": {"by_the_defects": 88, "by_their_mass_alone": 7.9, "by_their_bonds_alone": 79, "in_the_pure_crystal": 310}}}, "lowest_resonance": {"frequency_THz": 2.3}, "the_guest's_neighbours": [{"to": "4 O", "distance_Å": 1.99, "stretching_constant_eV_per_Å2": 6.3}, {"to": "2 O", "distance_Å": 2.01, "stretching_constant_eV_per_Å2": 4.7}], "Sn's_neighbours_in_the_pure_crystal": [{"to": "6 O", "distance_Å": 2.07, "stretching_constant_eV_per_Å2": 7.3}], "principal_stiffnesses_against_moving_that_atom_alone_eV_per_Å2": {"Nb": [17.3, 22.7, 30.6], "Sn in the pure crystal": [18.6, 22.7, 31.2]}}}, "agreement": "At 300 K, 1e20 of these defects per cm³ lower the mean conductivity by 13% in r²SCAN, 13% in HSE06 and 13% in PBEsol. So the methods roughly agree on the added resistivity, whose largest value is 1.26 times the smallest. Beside that of the Sn that it replaces, the guest's mean stiffness is 6% lower in r²SCAN, 4% lower in HSE06 and 3% lower in PBEsol. In every method the change of the bonds alone scatters more than that of mass. The lowest resonance is at 2.6 THz in r²SCAN, 2.7 THz in HSE06 and 2.3 THz in PBEsol.", "structure": {"host": {"cell_in_Å": {"r²SCAN": {"a": 4.765, "c": 3.207}, "HSE06": {"a": 4.756, "c": 3.194}, "PBEsol": {"a": 4.772, "c": 3.216}}, "sites_in_r²SCAN": [["Sn", "2a", 0.0, 0.0, 0.0], ["O", "4f", 0.3058, 0.3058, 0.0]], "starting_structure": "a measured one from the Crystallography Open Database"}, "the_guest's_place_in_r²SCAN_as_fractions_of_the_cell": [0.0, 0.0, 0.0], "nearby_atoms_in_r²SCAN_in_Å_from_the_guest_with_x_along_a_and_y_in_the_plane_of_a_and_b": [["Nb", 0.0, 0.0, 0.0], ["O", 0.91, -0.91, 1.53], ["O", -0.91, 0.91, 1.53], ["O", 0.91, -0.91, -1.53], ["O", -0.91, 0.91, -1.53], ["O", 1.42, 1.42, 0.0], ["O", -1.42, -1.42, 0.0], ["Sn", 0.0, 0.0, 3.22], ["Sn", 0.0, 0.0, -3.22]]}, "notes": {"on all the methods": ["These values are for this defect alone, spread at random, with no clusters or precipitates. The higher concentrations may be far more than the crystal can dissolve.", "A charged defect comes with free carriers or with other defects that balance its charge, and their own scattering is left out, as is any heat that carriers conduct. For a shallow dopant, the free carriers can scatter more than the dopant does.", "The charge's pull on the ions is included only within the supercell. In 16 tests in r²SCAN, carrying it on to 11 Å by Coulomb's law typically raised the added resistivity by about 10% (from −4 to +21%), so it's probably a little low here, unless other charges screen that pull. The rates at the lowest frequencies typically rose by half, and at most nearly threefold, while some others fell. In 56 more tests it moved the lowest resonance by over 10% in about a tenth, and at most by a factor of two.", "Spin–orbit coupling is left out.", "In r²SCAN, the added resistivity at 1e20 per cm³ changes by 1.8% without the finest mesh of wavevectors, by relaxation times, and by 25% if the second neighbours' own force constants come from the strain alone. So the change in the bonds reaches far, and some of it probably lies beyond the atoms that were moved.", "The pure crystal's own force constants and scattering rates were calculated once beforehand, in 563 core-hours, which the runs below leave out.", "VASP prints its BRMIX warning once in a charged cell's first, rough run, since that starts from neutral atoms' density. That one is harmless."]}, "run_times": ["r²SCAN relaxation in VASP (72 atoms): 634 s on 16 vCPUs (AMD EPYC).", "r²SCAN force constants in VASP (72 atoms): 1,652 s on 16 vCPUs (AMD EPYC).", "the change in the force constants, and the supercell's stability, 4 runs: 1 to 3 s each on 4 vCPUs (AMD EPYC, Intel Xeon).", "r²SCAN relaxation in VASP (192 atoms): 2,535 s on 32 vCPUs (AMD EPYC).", "r²SCAN force constants in VASP, 3 runs (192 atoms): 2,805 to 3,801 s each on 32 vCPUs (AMD EPYC, Intel Xeon).", "the T-matrix, and the Boltzmann equation in phono3py, 3 runs: 250 to 339 s each on 16 vCPUs (AMD EPYC, Intel Xeon).", "the scattering's phase shifts, for any resonances, 3 runs: 56 to 78 s each on 16 vCPUs (AMD EPYC, Intel Xeon).", "HSE06 relaxation in VASP (72 atoms): 848 s on 32 vCPUs (AMD EPYC).", "HSE06 force constants in VASP, 3 runs (72 atoms): 975 to 1,939 s each on 32 vCPUs (AMD EPYC, Intel Xeon).", "PBEsol relaxation in VASP (72 atoms): 156 s on 16 vCPUs (AMD EPYC).", "PBEsol force constants in VASP (72 atoms): 710 s on 16 vCPUs (AMD EPYC)."]}